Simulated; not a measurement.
{"formula": "Y3Ir2AuZn3", "space_group": "P-62m", "property": "plasma frequency and Fermi velocity", "method": {"name": "r²SCAN", "program": "The DFT code and BoltzTraP2 26.3.1", "known_error": "In our tests on 28 metals, its plasma frequencies missed the measured ones by 13% in the median and were mostly too high, most of all in the magnets Fe and FeSn, at 1.7 and 2.6 times the measured."}, "notes": ["BoltzTraP2 interpolated the bands from 108 irreducible k-points. The sums over the Fermi surface are at 300 K, without spin–orbit coupling. The plasma frequency is Drude's, unscreened. All electrons are taken to have one mean free path λ, which isn't calculated. Correlations that make electrons heavier are left out."], "structure": {"cell": {"a": 7.237, "c": 3.852}, "sites": [["Y", "3f", 0.4111, 0, 0], ["Ir", "2d", "1/3", "2/3", 0.5], ["Au", "1a", 0, 0, 0], ["Zn", "3g", 0.7369, 0, 0.5]], "relaxed_in": "r²SCAN", "starting_structure": "a calculated one from the Open Quantum Materials Database"}, "values": {"plasma_frequency_eV": 3.4, "rms_fermi_velocity_1e5_m_per_s": 4.14, "resistivity_times_mean_free_path_1e-16_ohm_m2": 20.3, "lowest_plasma_frequency_eV": 2.81, "highest_plasma_frequency_eV": 4.35, "resistivity_times_mean_free_path_along_best_axis_1e-16_ohm_m2": 11.3, "resistivity_times_mean_free_path_along_worst_axis_1e-16_ohm_m2": 33.9}, "ground_state": {"method": "r²SCAN", "program": "dft", "energy_above_hull_meV_per_atom": 8, "magnetic_order": "none"}, "notes_on_the_results": {"notes": ["The plasma frequency is 2.81 eV in the ab plane and 4.35 along c, with a root mean square of 3.40. On their own k-mesh, these sums have 0.50 states per eV and atom at the Fermi level.", "The resistivity times λ is 33.9 × 10⁻¹⁶ Ω m² in the ab plane and 11.3 along c, with a harmonic mean of 20.3."]}, "run_times": {"this_property": ["r²SCAN single point with band energies, 2 runs (9 atoms, 360 k-points): 29 s (bands at 56 k-points) and 36 s (bands at 108 k-points) on 4 vCPUs (AMD EPYC).", "r²SCAN single point with band energies (9 atoms, 360 k-points, bands at 320 k-points): 19 s on 16 vCPUs (AMD EPYC).", "BoltzTraP2, band interpolation and Boltzmann transport, 2 runs (9 atoms, 6 bands): 8 s (56 irreducible k-points) and 8 s (108 irreducible k-points) on 4 vCPUs (AMD EPYC).", "Together these used 10 vCPU-minutes."]}}